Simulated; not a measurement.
{"formula": "Ag3Bi3TiS8", "space_group": "R-3m", "property": "electric field gradients and quadrupole couplings", "method": {"name": "r²SCAN", "program": "dft", "known_error": "In our tests on 74 crystals, 83 quadrupole couplings of various elements lay typically 10% from the measured ones, and within 25% four times in five, though small ones can be far off."}, "notes": ["The gradients are for atoms at rest. Vzz is the tensor's principal value of largest size. A coupling is the size of eQVzz/h, for the isotope's tabulated quadrupole moment Q (Stone, IAEA, INDC(NDS)-0833, 2021, and for Bi arXiv:2503.19488). A site's number counts its element's sites in the structure's order. The gradients are calculated with harder PAW data than usual, which can change the gradients at elements other than Bi by about a tenth.", "Spin–orbit coupling is left out, which can move the gradients at and beside Bi. In our tests it moved some heavy elements' by next to nothing, and Bi's in Bi₂Se₃ by over half.", "The remaining notes are on the crystal's structure and ground state.", "r²SCAN puts Cu's and Ag's filled d levels too high, so such a compound's gap is typically 0.6 to 1.1 eV too narrow, and can close."], "values": {"sites": {"Ag": {"Vzz_1e21_V_per_m2": 1.17, "asymmetry": 0.58}, "Bi": {"Vzz_1e21_V_per_m2": 6.01, "asymmetry": 0.02, "Vzz_axis": "at 72° to its shortest bond (to S)", "isotope": "209Bi", "quadrupole_coupling_size_MHz": 61.3, "highest_NQR_line_MHz": 10.2}, "Ti": {"Vzz_1e21_V_per_m2": 0.18, "asymmetry": 0.0, "isotope": "49Ti", "quadrupole_coupling_size_MHz": 1.08, "highest_NQR_line_MHz": 0.231}, "S1": {"Vzz_1e21_V_per_m2": 0.71, "asymmetry": 0.0, "isotope": "33S", "quadrupole_coupling_size_MHz": 1.19, "highest_NQR_line_MHz": 0.594}, "S2": {"Vzz_1e21_V_per_m2": -5.83, "asymmetry": 0.15, "isotope": "33S", "quadrupole_coupling_size_MHz": 9.78, "highest_NQR_line_MHz": 4.91}}}, "structure": {"cell": {"a": 7.88, "c": 19.103}, "sites": [["Ag", "9d", 0.5, 0, 0.5], ["Bi", "9e", 0.5, 0, 0], ["Ti", "3a", 0, 0, 0], ["S", "6c", 0, 0, 0.2455], ["S", "18h", 0.1483, 0.8517, 0.0756]], "relaxed_in": "r²SCAN", "starting_structure": "a calculated one from the Alexandria database"}, "ground_state": {"method": "r²SCAN", "program": "dft", "energy_above_hull_meV_per_atom": 30, "magnetic_order": "none"}, "notes_on_the_results": {"notes": ["Among the atoms of Bi, Vzz lies along 3 different directions.", "By Löwdin's projections, Bi's p orbital along the axis of Vzz holds 0.71 electrons, and the two across it 0.73 each on average. These counts move charge from anions to cations, so they compare only between sites with like neighbours, and to about 0.03 electron. In our tests an imbalance of under 0.2 electron followed the gradient poorly."]}, "run_times": {"this_property": ["r²SCAN single point with electric field gradients (15 atoms, 5×5×5 k-mesh, 800 eV cutoff): 34 s on 4 vCPUs (AMD EPYC).", "r²SCAN single point (15 atoms, 5×5×5 k-mesh): 15 s on 4 vCPUs (AMD EPYC).", "Together these used 3.3 vCPU-minutes."]}}